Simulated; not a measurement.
{"formula": "LaPtTl", "space_group": "P-62m", "property": "electric field gradients and quadrupole couplings", "method": {"name": "r²SCAN", "program": "dft", "known_error": "These runs use's own PAW data, which differ from the ground state's."}, "notes": ["The gradients are for atoms at rest. Vzz is the tensor's principal value of largest size. A coupling is the size of eQVzz/h, for the isotope's tabulated quadrupole moment Q (Stone, IAEA, INDC(NDS)-0833, 2021). A site's number counts its element's sites in the structure's order.", "Spin–orbit coupling is left out, which can move the gradients at and beside Pt and Tl. In our tests it moved some heavy elements' by next to nothing, and Bi's in Bi₂Se₃ by over half."], "caution": "Some of these results are doubtful; see the notes after them.", "values": {"sites": {"La": {"Vzz_1e21_V_per_m2": -1.1, "asymmetry": 0.4, "isotope": "139La", "quadrupole_coupling_size_MHz": 5.48, "highest_NQR_line_MHz": 1.16}, "Pt1": {"Vzz_1e21_V_per_m2": 10.1, "asymmetry": 0.0, "Vzz_axis": "along c"}, "Pt2": {"Vzz_1e21_V_per_m2": 36.1, "asymmetry": 0.0, "Vzz_axis": "along c"}, "Tl": {"Vzz_1e21_V_per_m2": -3.91, "asymmetry": 0.8}}}, "structure": {"cell": {"a": 7.938, "c": 4.049}, "sites": [["La", "3f", 0.4084, 0, 0], ["Pt", "1a", 0, 0, 0], ["Pt", "2d", "1/3", "2/3", 0.5], ["Tl", "3g", 0.7444, 0, 0.5]], "relaxed_in": "r²SCAN", "starting_structure": "a calculated one from the Alexandria database"}, "ground_state": {"method": "r²SCAN", "program": "dft", "energy_above_hull_meV_per_atom": 0, "magnetic_order": "none"}, "notes_on_the_results": {"notes": ["By Löwdin's projections in the DFT code, Pt1's d orbitals hold 9.02 electrons, and dxy + dx²−y² − (dxz + dyz)/2 − dz² is +0.05, with z along the axis of Vzz; Pt2's d orbitals hold 9.02 electrons, and dxy + dx²−y² − (dxz + dyz)/2 − dz² is 0.00, with z along the axis of Vzz. These counts move charge from anions to cations, so they compare only between sites with like neighbours, and to about 0.03 electron. A positive imbalance makes Vzz more positive, but uneven p orbitals, which aren't counted, often outweigh it.", "The gradient at Pt1 and Pt2 is what is left of large parts that cancel.", "At La and Tl, a coarser mesh of k-points may change the gradient by up to a quarter, or by 0.04 × 10²¹ V/m² where it is small.", "We haven't compared a gradient at Pt1, Pt2 and Tl with measurement, so the known error doesn't cover it.", "Where the asymmetry is near 1, Vzz's sign and axis say little.", "The remaining notes are on the crystal's structure and ground state.", "Learned potentials relaxed some other structures of this formula and put them higher, and DFT didn't calculate them, so one may still be lower."]}, "run_times": {"this_property": ["r²SCAN single point with electric field gradients (9 atoms, 2,420 k-points): 67 s on 4 vCPUs (AMD EPYC).", "r²SCAN single point with electric field gradients on a coarser k-mesh as a check (9 atoms, 1,024 k-points): 94 s on 4 vCPUs (Intel Xeon).", "r²SCAN single point (9 atoms, 588 k-points): 63 s on 4 vCPUs (Intel Xeon).", "Together these used 15 vCPU-minutes."]}}